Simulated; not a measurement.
{"formula": "Mo3RuB3", "space_group": "Cmcm", "property": "electric field gradients and quadrupole couplings", "method": {"name": "r²SCAN", "program": "dft", "known_error": "In our tests on 74 crystals, none a known magnet or with a U, 83 quadrupole couplings lay typically 10% from the measured ones, but small ones can be far off, and in four salts with nearly degenerate d orbitals Fe's Mössbauer splittings were mostly 1.6 to 3 times too large."}, "notes": ["The gradients are for atoms at rest. Vzz is the tensor's principal value of largest size. A coupling is the size of eQVzz/h, for the isotope's tabulated quadrupole moment Q (Stone, IAEA, INDC(NDS)-0833, 2021). A site's number counts its element's sites in the structure's order.", "The gradients are those of the magnetic state, whose order, uneven filling of the orbitals or slight distortion can give a site a gradient or an asymmetry that the structure's symmetry forbids. Where it makes a site's atoms differ, the largest is given. An NQR line leaves out the hyperfine field of that order, which would split it."], "caution": "Some of these results are doubtful; see the notes after them.", "structure": {"cell": {"a": 3.121, "b": 8.717, "c": 11.223}, "sites": [["Mo", "4c", 0, -0.0009, 0.25], ["Mo", "8f", 0, 0.2867, 0.6139], ["Ru", "4a", 0, 0, 0], ["B", "4c", 0, 0.2909, 0.25], ["B", "8f", 0, 0.4057, 0.1137]], "relaxed_in": "r²SCAN", "starting_structure": "a calculated one, made by putting other elements into a structure from the Materials Project or the Crystallography Open Database and relaxing it with the learned potential PET-OMat"}, "values": {"sites": {"Mo1": {"Vzz_1e21_V_per_m2": 4.72, "asymmetry": 0.68, "isotope": "95Mo", "quadrupole_coupling_size_MHz": 2.51, "highest_NQR_line_MHz": 0.701}, "Mo2": {"Vzz_1e21_V_per_m2": 5.25, "asymmetry": 0.61, "isotope": "95Mo", "quadrupole_coupling_size_MHz": 2.79, "highest_NQR_line_MHz": 0.789}, "Ru": {"Vzz_1e21_V_per_m2": 5.36, "asymmetry": 0.52, "isotope": "101Ru", "quadrupole_coupling_size_MHz": 59.7, "highest_NQR_line_MHz": 17.1}, "B1": {"Vzz_1e21_V_per_m2": 0.3, "asymmetry": 0.48, "Vzz_axis": "along b", "isotope": "11B", "quadrupole_coupling_size_MHz": 0.293, "highest_NQR_line_MHz": 0.152}, "B2": {"Vzz_1e21_V_per_m2": -0.37, "asymmetry": 0.55, "Vzz_axis": "along a", "isotope": "11B", "quadrupole_coupling_size_MHz": 0.362, "highest_NQR_line_MHz": 0.19}}}, "ground_state": {"method": "r²SCAN", "program": "dft", "energy_above_hull_meV_per_atom": 46, "magnetic_order": "antiferromagnetic", "kind_of_order_is_decided_in_this_method": false}, "notes_on_the_results": {"notes": ["By Löwdin's projections, B1's p orbital along the axis of Vzz holds 0.87 electrons, and the two across it 0.86 each on average; B2's p orbital along the axis of Vzz holds 0.89 electrons, and the two across it 0.86 each on average. These counts move charge from anions to cations, so they compare only between sites with like neighbours, and to about 0.03 electron. In our tests an imbalance of under 0.2 electron followed the gradient poorly.", "At Mo1, Mo2 and Ru, a coarser mesh of k-points may change the gradient by up to a quarter, or by 0.04 × 10²¹ V/m² where it is small.", "The remaining notes are on the crystal's structure and ground state.", "The magnetic order is undecided, since the lowest states are too close to rank with confidence. DFT often gives a metal weak moments that the real one lacks, so this one's may not be real."]}, "run_times": {"this_property": ["r²SCAN single point with electric field gradients, 2 runs (28 atoms, spin-polarised): 53 s (168 k-points) and 66 s (360 k-points) on 16 vCPUs (AMD EPYC).", "r²SCAN single point (28 atoms, 288 k-points, spin-polarised): 83 s on 16 vCPUs (AMD EPYC).", "Together these used 54 vCPU-minutes."]}}